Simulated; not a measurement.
{"formula": "La2AuO4", "space_group": "I4/mmm", "property": "Mössbauer parameters", "of": {"nucleus": "197Au"}, "method": {"name": "r²SCAN", "program": "dft", "known_error": "Those of linear gold(I) were 11 to 38% too small, and those of square-planar gold(III) up to 1.9 mm/s off, most of all where the measured one is near zero."}, "notes": ["Spin–orbit coupling is left out, which can move the gradients at and beside Au. In our tests it moved some heavy elements' by next to nothing, and Bi's in Bi₂Se₃ by over half."], "values": {"sites": {"Au": {"isomer_shift_mm_per_s": null, "quadrupole_splitting_mm_per_s": 3.5, "Vzz_1e21_V_per_m2": 33.0, "asymmetry": 0, "Vzz_axis": "along c"}}}, "structure": {"cell": {"a": 4.173, "c": 12.402}, "sites": [["La", "4e", 0, 0, 0.3476], ["Au", "2a", 0, 0, 0], ["O", "4c", 0, 0.5, 0], ["O", "4d", 0, 0.5, 0.25]], "relaxed_in": "r²SCAN", "starting_structure": "a calculated one from the Alexandria database"}, "ground_state": {"method": "r²SCAN", "program": "dft", "energy_above_hull_meV_per_atom": 93, "magnetic_order": "none"}, "notes_on_the_results": {"notes": ["The parameters are for atoms at rest. Velocities are for the γ ray of 77.3 keV. The splitting has the sign of eQVzz, for the ground level's tabulated quadrupole moment Q of +547 mb (Stone, IAEA, INDC(NDS)-0833, 2021).", "At Au the isomer shift comes out as −0.14 mm/s.", "By Löwdin's projections in the DFT code, Au's d orbitals hold 9.28 electrons, and dxy + dx²−y² − (dxz + dyz)/2 − dz² is −0.33, with z along the axis of Vzz. These counts move charge from anions to cations, so they compare only between sites with like neighbours, and to about 0.03 electron. A positive imbalance makes Vzz more positive, but uneven p orbitals, which aren't counted, often outweigh it.", "The isomer shift is against a source in Pt, from the density at the nucleus by a straight line that is fitted to the measured shifts of 12 sites. It misses those by nearly a fifth of their range, so the shift isn't given as a value."]}, "run_times": {"this_property": ["r²SCAN single point with electric field gradients (7 atoms, 4,000 k-points): 21 s on 4 vCPUs (Intel Xeon).", "r²SCAN single point with electric field gradients on a coarser k-mesh as a check (7 atoms, 1,728 k-points): 25 s on 4 vCPUs (Intel Xeon).", "r²SCAN single point (7 atoms, 800 k-points): 12 s on 4 vCPUs (Intel Xeon).", "Together these used 3.9 vCPU-minutes."]}}